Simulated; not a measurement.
{"formula": "Zn2CrSbO6", "space_group": "P2_1/m", "property": "effective masses", "method": {"name": "r²SCAN+U without spin–orbit coupling or phonons, as the bare bands' conductivity masses, averaged over each edge's carriers at 300 K", "program": "The DFT code and BoltzTraP2 26.3.1"}, "notes": ["A carrier's mass is the harmonic mean over directions.", "The distance to the next band is the least at one k-point, among the states within 0.1 eV of the edge.", "A density-of-states mass is that of one band with both spins which would hold as many carriers.", "The moments are held in their order, which a real crystal may have lost at 300 K. Another order, even of nearly the same energy, can halve or double a heavy mass.", "These masses can depend strongly on the U, and with the same U two codes differed by a quarter in one of our tests. Real carriers in such a crystal may hop as small polarons, which are left out.", "Coordinates of k are in the reciprocal axes of the conventional cell.", "The remaining notes are on the crystal's structure and ground state.", "In our tests on oxides, the gap in r²SCAN with a U missed measured ones by 0.5 eV on average, and was about as often too wide as too narrow.", "r²SCAN+U can choose the wrong magnetic order, or give one to a crystal that really has none."], "caution": "Some of these results are doubtful; see the notes after them.", "values": {"electron_mass_mₑ": 0.36, "electron_masses_by_direction_mₑ": {"at 9° from [101]": 0.32, "at 10° from [10−1]": 0.36, "along b": 0.42}, "electron_density_of_states_mass_mₑ": 0.32, "effective_density_of_conduction_states_at_300_K_per_cm3": 4.5e+18, "conduction_bottom_at": "Γ", "distance_to_the_next_conduction_band_of_its_spin_eV": 1.11, "distance_to_the_conduction_bottom_of_the_other_spin_eV": 0.01, "hole_mass_mₑ": 4.7, "hole_masses_by_direction_mₑ": {"along [10−1]": 3.7, "at 2° from [101]": 5.2, "along b": 5.6}, "hole_density_of_states_mass_mₑ": 3.5, "effective_density_of_valence_states_at_300_K_per_cm3": 1.6e+20, "valence_top_at": "zone-boundary point k = (0.5, 0, −0.5)", "distance_to_the_next_valence_band_of_its_spin_eV": 0.0, "distance_to_the_valence_top_of_the_other_spin_eV": 0.93}, "structure": {"cell": {"a": 5.16, "b": 7.596, "c": 5.227, "beta": 90.01}, "sites": [["Zn", "2e", 0.0116, 0.25, 0.4462], ["Zn", "2e", 0.518, 0.25, 0.9798], ["Cr", "2a", 0, 0, 0], ["Sb", "2d", 0.5, 0, 0.5], ["O", "2e", 0.6293, 0.25, 0.5761], ["O", "2e", 0.8866, 0.25, 0.0773], ["O", "4f", 0.1792, 0.0665, 0.6765], ["O", "4f", 0.3284, 0.0666, 0.1811]], "relaxed_in": "r²SCAN+U (U = 1 eV on Cr)", "starting_structure": "a calculated one from the Alexandria database"}, "ground_state": {"method": "r²SCAN+U", "program": "dft", "energy_above_hull_meV_per_atom": 93, "magnetic_order": "ferromagnetic", "kind_of_order_is_decided_in_this_method": false}, "notes_on_the_results": {"notes": ["The remaining notes are on the crystal's structure and ground state.", "The magnetic order is undecided, since the lowest states are too close to rank with confidence.", "The gap depends on the order: in r²SCAN+U and on the same k-points, another state, with opposed spins and no net moment, has a gap that is 0.08 eV wider."], "on_the_method": {"known_error": "We have no test on magnets or on bands as narrow as its holes', whose masses depend strongly on the functional and the U, and whose real carriers often hop as small polarons."}}, "run_times": {"this_property": ["r²SCAN+U single point with band energies, 6 runs (20 atoms, 192 k-points, spin-polarised): from 18 s (bands at 100 k-points) to 60 s (bands at 320 k-points) on 16 vCPUs (AMD EPYC), summing to 3.9 min.", "BoltzTraP2, band interpolation and Boltzmann transport (20 atoms, 7 bands, 633 irreducible k-points): 29 s on 4 vCPUs (AMD EPYC).", "Together these used 65 vCPU-minutes."]}}